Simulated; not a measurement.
{"formula": "Mn(OH)2", "space_group": "P-3m1", "property": "dielectric response", "method": {"name": "r²SCAN+U+rVV10 (U = 1.7 eV on Mn) finite displacements for the vibrations and the Born charges, by forces and Berry phases, and HSE06 perturbation theory for the electronic permittivity, at 0 K, in its magnetic order and averaged over that order's domains", "program": "dft", "known_error": "In our tests of this method on magnetic insulators in which HSE06 gave a value, most of them with a U, the electronic permittivity was typically 5% from the measured one (12 crystals, whose mean errors reached 10%), and the static one typically 7% (15, many measured at room temperature, whose mean errors reached 21%), but no tested crystal was molecular or hydrogen-bonded or was made of layers or chains."}, "notes": ["Perturbation theory here doesn't take r²SCAN with spin, so the electronic permittivity is HSE06's, on the same structure.", "Harmonic stretches of bonds to H lie several per cent above the real ones.", "Any group that turns in the real crystal, and would add to the static permittivity, is held here in one orientation.", "The indices and the reflectance, at normal incidence, hold well below the gap and above the vibrations, and the polarisability is by Clausius and Mossotti's relation. A single permittivity is a mean over directions, and the single index and the reflectance follow from the mean electronic permittivity. The principal indices are listed lowest first, and the birefringence is their spread.", "Tensors have x along a and y in the plane of a and b, and a Born tensor is that of the atom at its site's listed position, with a row for each direction of the field.", "The listed frequencies are harmonic, at Γ and transverse, with each degenerate set given once. Stability away from Γ wasn't calculated.", "The remaining notes are on the crystal's structure and ground state.", "In our tests on oxides of divalent Mn or Ni, the gap in r²SCAN with a U was mostly too narrow, by up to 1.8 eV.", "r²SCAN+U+rVV10 can choose the wrong magnetic order, or give one to a crystal that really has none."], "values": {"static_permittivity": 8.69, "electronic_permittivity": 2.99, "ionic_permittivity": 5.7, "refractive_index": 1.73, "principal_refractive_indices": [1.688, 1.75, 1.75], "birefringence": 0.062, "reflectance_below_the_gap": 0.071, "electronic_polarisability_Å3_per_formula_unit": 4.17, "static_permittivity_tensor": [[10.7, 0, 0], [0, 10.7, 0], [0, 0, 4.71]], "electronic_permittivity_tensor": [[3.06, 0, 0], [0, 3.06, 0], [0, 0, 2.85]], "born_charges_e": [{"site": "Mn", "mean": 2.29, "tensor": [[2.45, 0, 0], [0, 2.45, 0], [0, 0, 1.96]]}, {"site": "O", "mean": -1.55, "tensor": [[-1.63, 0, 0], [0, -1.63, 0], [0, 0, -1.38]]}, {"site": "H", "mean": 0.4, "tensor": [[0.41, 0, 0], [0, 0.41, 0], [0, 0, 0.4]]}], "infrared_active_frequencies_cm-1": [269, 340, 416, 3759], "permittivity_that_each_adds": [2.99, 0.61, 2.09, 0.01], "other_optical_frequencies_cm-1": [249, 416, 833, 3726], "highest_polar_longitudinal_frequency_cm-1": 3782}, "measured": ["Measured: highest zone-centre phonon 3625 cm⁻¹ (powder, 295 K, infrared absorption).", "Measured: refractive index 1.723 (pyrochroite, at 589 nm).", "Measured: size of the birefringence 0.04 (at 589 nm, optically negative).", "Measured: size of the birefringence 0.04 (pyrochroite, at 589 nm)."], "structure": {"cell": {"a": 3.316, "c": 4.593}, "sites": [["Mn", "1a", 0, 0, 0], ["O", "2d", "1/3", "2/3", 0.2344], ["H", "2d", "1/3", "2/3", 0.4444]], "relaxed_in": "r²SCAN+U+rVV10 (U = 1.7 eV on Mn)", "starting_structure": "a calculated one from the Materials Project"}, "ground_state": {"method": "r²SCAN+U+rVV10", "program": "dft", "energy_above_hull_meV_per_atom": 0, "magnetic_order": "antiferromagnetic"}, "notes_on_the_results": {"notes": ["Of the 5.70 that the ions add to the mean permittivity, 2.99 comes from the vibration at 269 cm⁻¹ (kinetic energy 58% O and 38% Mn), 2.09 from that at 416 cm⁻¹ (94% H) and 0.61 from that at 340 cm⁻¹ (58% O and 38% Mn). The polar vibrations' mean frequency, weighted by what each adds and taken over inverse squares, is 311 cm⁻¹.", "The lowest optical vibration's kinetic energy is 98% O, and the highest one's 94% H.", "The structure's symmetry forbids piezoelectricity.", "For comparison, the crystal was relaxed again and calculated wholly in PBEsol, with a U of 3.9 eV on Mn, without dispersion forces. Its volume there is 0.6% larger. Its gap on the k-mesh is then 2.17 eV. That gives a mean electronic permittivity of 3.39 and a static one of 9.58, with the lowest vibration at 238 cm⁻¹. That relaxation, and any run in PBEsol with phonons or Berry phases, count in this record's times, but not in its values."]}, "run_times": {"this_property": ["r²SCAN+U+rVV10 finite-difference Γ-point phonons with their ground state (20 atoms, 90 k-points, spin-polarised): 2.8 min on 16 vCPUs (Intel Xeon).", "r²SCAN+U+rVV10 single point with Berry-phase polarisation, 16 runs (20 atoms, 5×5×5 k-mesh, spin-polarised): 8 to 21 s each on 16 vCPUs, summing to 4.6 min.", "HSE06 single point (20 atoms, 24 k-points, spin-polarised): 20 s on 16 vCPUs (AMD EPYC).", "HSE06 DFPT permittivity and Born charges with their ground state (20 atoms, 24 k-points, further k-points of its own for the field's response, spin-polarised): 3.8 min on 16 vCPUs (AMD EPYC).", "PBEsol+U single point (20 atoms, 60 k-points, spin-polarised): 8 s on 4 vCPUs (AMD EPYC).", "PBEsol+U relaxation, 2 runs (20 atoms, spin-polarised): 7 s (60 k-points, 8 steps) and 13 s (240 k-points, 2 steps) on 16 vCPUs (AMD EPYC).", "PBEsol+U single point with band energies, 2 runs (20 atoms, 240 k-points, spin-polarised): 5 s (bands at 30 k-points) and 18 s (bands at 122 k-points) on 16 vCPUs (AMD EPYC).", "PBEsol+U DFPT Γ-point phonons, permittivity and Born charges with their ground state (20 atoms, 90 k-points, further k-points of its own for the field's response, spin-polarised): 61 s on 16 vCPUs (AMD EPYC).", "Together these used 3.6 vCPU-hours."]}}